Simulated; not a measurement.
{"material": "amorphous Sc₀.₈Al₀.₂O₁.₅ on GaN", "family": "amorphous insulators on GaN and silicon carbide", "design": {"channel": "GaN", "host": "Sc", "guest": "Al", "share": 0.2, "nitrogen": 0}, "what": "one cell of amorphous Sc₀.₈Al₀.₂O₁.₅", "formula": "Al9Sc35O66", "method": "Quenched from the melt with the learned potential PET-MAD, which also gave the vibrations, and relaxed with its cell in r²SCAN (our DFT code). The gap with vibrations is from one snapshot, so its difference from the gap at rest is noisy. A gap is at Γ. It passes over one filled level for every 20 anions, and up to as many empty ones that are spread over fewer than ten atoms. Our DFT code is version 0.2.0, and VASP is version 6.6.1, in our patched build r10. PET-MAD gives forces in two ways, as the gradient of its energy and by a quicker direct prediction, which needn't agree with it. This cell was quenched with the gradient, and the glasses in the method's own check against measurements with the direct forces. The optical permittivity is from r²SCAN in VASP.", "check_against_measurements": {"summary": "Barriers for holes were compared with 18 photoemission values from three groups, mostly of simple oxides on GaN. A change of insulator within one group's values was 0.63 eV off, against 1.03 eV for predicting no change, but among the metal oxides alone it was hardly better than predicting no change. Barriers for electrons failed the same check (1.6 eV off, no better than no change), and oxynitrides, the interface's own dipole and the other properties are unchecked.", "properties": {"barrier for holes": {"bar": "missed, with an error in a change of 0.63 eV, where 0.5 was allowed and predicting no change gives 1.03", "least_change_taken_as_resolved": "0.65 eV"}}, "failed": {"barrier for electrons": "an error in a change of 1.63 eV, against a bar of 0.50 and 1.60 for predicting no change"}}, "known_limit": "Against 12 measured cases on GaN and SiC, ten of this method's conduction edges were within about 0.8 eV, as often high as low. MgO's was about 3 eV too low, and that of an oxide of Al and Ti 1.5 eV too high. So a change in the barrier for electrons between insulators was no better than predicting none.", "caveats": ["By our own rule, a cell is partly crystallised if its cations' strongest Bragg peak is over half a perfect crystal's. Glassy ones have 0.15 to 0.4 of it, and some lie between.", "The hybrid's gaps of these glasses can miss those of real films by about 2 eV either way. Silica's is 9.9 eV against a measured 8.9 (Afanas'ev and Stesmans, 2000), and MgO's barriers on GaN are 2.3 eV for holes and 0.1 for electrons, against a measured 1.2 and 2.8 (Supardan and colleagues, 2019)."], "quench_ps": 14.1, "partly_crystallised": false, "density_g_cm3": 3.526, "optical_permittivity_zz": 3.872, "gap_ev": {"r2scan": 4.513, "hse06": 5.694, "dielectric_dependent_pbe0": 6.532, "dielectric_dependent_pbe0_with_vibrations": 6.241}, "cations": {"Al": {"anions_around": 4.556, "median_bond_angstrom": 1.8}, "Sc": {"anions_around": 5.8, "median_bond_angstrom": 2.104}}, "largest_force_left_ev_angstrom": 0.035, "structure_from_learned_potential": {"lattice_angstrom": [[11.052, 0.0, 0.0], [0.0, 11.052, 0.0], [0.0, 0.0, 11.052]], "sites_fractional": [["Sc", 0.2139, 0.0601, 0.5405], ["O", 0.5944, 0.4231, 0.8295], ["O", 0.6907, 0.5719, 0.4054], ["Sc", 0.0481, 0.6306, 0.2872], ["Sc", 0.5996, 0.8121, 0.9135], ["Sc", 0.3065, 0.8488, 0.2714], ["O", 0.6442, 0.9643, 0.0136], ["Sc", 0.6859, 0.5194, 0.2271], ["Sc", 0.2682, 0.838, 0.7568], ["O", 0.9013, 0.3877, 0.813], ["Al", 0.3761, 0.3059, 0.4979], ["O", 0.1283, 0.788, 0.219], ["Sc", 0.9993, 0.9296, 0.2883], ["Sc", 0.2451, 0.1752, 0.2678], ["Sc", 0.9461, 0.1405, 0.4761], ["Sc", 0.3227, 0.5298, 0.2761], ["O", 0.9968, 0.6543, 0.0083], ["Sc", 0.4803, 0.0534, 0.3471], ["Sc", 0.0309, 0.817, 0.5786], ["O", 0.6537, 0.7994, 0.7395], ["O", 0.9571, 0.1798, 0.6577], ["O", 0.1591, 0.5317, 0.3996], ["O", 0.7915, 0.0259, 0.8266], ["Sc", 0.3669, 0.1102, 0.7625], ["O", 0.422, 0.2726, 0.6573], ["O", 0.8209, 0.777, 0.8998], ["Al", 0.8052, 0.727, 0.7325], ["O", 0.1146, 0.4343, 0.6368], ["O", 0.4422, 0.8231, 0.803], ["O", 0.4934, 0.214, 0.4387], ["O", 0.3808, 0.4581, 0.4566], ["O", 0.9281, 0.5424, 0.4811], ["O", 0.538, 0.6425, 0.92], ["Sc", 0.5394, 0.7141, 0.3835], ["Sc", 0.2008, 0.7122, 0.0619], ["Sc", 0.445, 0.2854, 0.0821], ["O", 0.7414, 0.3508, 0.2696], ["O", 0.7092, 0.8296, 0.3718], ["O", 0.1966, 0.1604, 0.7069], ["O", 0.5453, 0.0601, 0.7302], ["Sc", 0.8505, 0.9607, 0.9813], ["O", 0.3674, 0.5511, 0.7157], ["O", 0.1927, 0.7129, 0.6228], ["O", 0.707, 0.3396, 0.556], ["Sc", 0.9543, 0.4665, 0.9664], ["Sc", 0.7387, 0.1906, 0.1828], ["O", 0.3446, 0.9689, 0.6315], ["O", 0.0607, 0.9927, 0.4737], ["Sc", 0.0626, 0.2935, 0.7577], ["O", 0.8494, 0.7961, 0.592], ["Al", 0.6557, 0.4125, 0.9783], ["O", 0.221, 0.193, 0.0713], ["O", 0.2983, 0.0074, 0.3663], ["Al", 0.507, 0.6156, 0.0806], ["O", 0.0414, 0.1611, 0.8899], ["O", 0.9712, 0.3163, 0.4349], ["Sc", 0.5998, 0.1812, 0.5872], ["O", 0.7782, 0.5027, 0.0268], ["O", 0.3057, 0.8775, 0.0926], ["O", 0.0196, 0.3479, 0.0837], ["O", 0.8505, 0.8636, 0.1465], ["O", 0.5509, 0.4556, 0.0879], ["O", 0.2582, 0.997, 0.8692], ["Sc", 0.6611, 0.8885, 0.1905], ["O", 0.6535, 0.0585, 0.2765], ["O", 0.8633, 0.0365, 0.3506], ["O", 0.9898, 0.7736, 0.3997], ["O", 0.4142, 0.1278, 0.1864], ["O", 0.7264, 0.5871, 0.705], ["Sc", 0.4164, 0.3996, 0.7936], ["Sc", 0.8042, 0.4132, 0.4317], ["Sc", 0.8254, 0.6949, 0.4364], ["Sc", 0.8307, 0.6925, 0.0783], ["O", 0.1743, 0.7275, 0.8749], ["O", 0.5157, 0.5902, 0.2542], ["Al", 0.1055, 0.0318, 0.8234], ["Sc", 0.3276, 0.0426, 0.0339], ["O", 0.3189, 0.3573, 0.2064], ["Al", 0.7258, 0.9872, 0.4247], ["O", 0.6417, 0.7203, 0.1058], ["Al", 0.0068, 0.7636, 0.8873], ["O", 0.7731, 0.085, 0.5551], ["O", 0.0217, 0.9209, 0.9261], ["O", 0.2424, 0.2266, 0.4514], ["Al", 0.8202, 0.1215, 0.7074], ["Sc", 0.2002, 0.3961, 0.0575], ["O", 0.3419, 0.699, 0.3736], ["Sc", 0.0348, 0.1715, 0.0717], ["O", 0.9758, 0.685, 0.7492], ["O", 0.6469, 0.2549, 0.0283], ["Sc", 0.6299, 0.1163, 0.8893], ["O", 0.4469, 0.1473, 0.9319], ["O", 0.4936, 0.8681, 0.2779], ["O", 0.353, 0.6323, 0.1023], ["O", 0.353, 0.3752, 0.9547], ["Sc", 0.5453, 0.6369, 0.735], ["O", 0.1044, 0.9299, 0.6996], ["O", 0.1579, 0.5482, 0.1604], ["O", 0.8622, 0.6128, 0.2418], ["Sc", 0.1376, 0.5796, 0.7504], ["Sc", 0.3232, 0.6118, 0.5353], ["Al", 0.0577, 0.4446, 0.4883], ["O", 0.8611, 0.1145, 0.0827], ["O", 0.1259, 0.451, 0.8844], ["O", 0.0875, 0.0833, 0.2319], ["Sc", 0.7482, 0.4062, 0.72], ["O", 0.7059, 0.2245, 0.7542], ["O", 0.4889, 0.715, 0.566], ["O", 0.577, 0.9934, 0.4966], ["Sc", 0.5207, 0.8959, 0.6444]]}, "structure_after_r2scan": {"lattice_angstrom": [[11.293, -0.083, 0.065], [-0.083, 10.854, 0.007], [0.065, 0.007, 11.036]], "sites_fractional": [["Sc", 0.2153, 0.0513, 0.538], ["O", 0.5953, 0.4308, 0.8265], ["O", 0.6919, 0.571, 0.4041], ["Sc", 0.0452, 0.6275, 0.2726], ["Sc", 0.5791, 0.8229, 0.9131], ["Sc", 0.3172, 0.8399, 0.265], ["O", 0.6424, 0.9673, 0.0163], ["Sc", 0.6825, 0.5205, 0.2281], ["Sc", 0.266, 0.8378, 0.7564], ["O", 0.9045, 0.3887, 0.8066], ["Al", 0.3721, 0.3027, 0.4996], ["O", 0.1311, 0.7884, 0.2169], ["Sc", 0.0054, 0.9258, 0.292], ["Sc", 0.2468, 0.1709, 0.2689], ["Sc", 0.9478, 0.1336, 0.4762], ["Sc", 0.3151, 0.531, 0.2844], ["O", 0.9946, 0.6503, 0.0094], ["Sc", 0.4829, 0.0534, 0.3424], ["Sc", 0.0315, 0.8106, 0.5784], ["O", 0.6514, 0.8029, 0.7481], ["O", 0.9566, 0.1698, 0.6593], ["O", 0.1419, 0.5251, 0.3855], ["O", 0.7843, 0.0263, 0.8254], ["Sc", 0.3671, 0.1091, 0.756], ["O", 0.4195, 0.2714, 0.6563], ["O", 0.8303, 0.7769, 0.8982], ["Al", 0.8044, 0.7358, 0.7361], ["O", 0.1112, 0.4342, 0.6318], ["O", 0.4371, 0.831, 0.8053], ["O", 0.4895, 0.215, 0.4381], ["O", 0.3666, 0.4574, 0.4605], ["O", 0.9173, 0.5374, 0.496], ["O", 0.5344, 0.649, 0.9308], ["Sc", 0.5426, 0.7105, 0.3851], ["Sc", 0.2068, 0.7188, 0.0596], ["Sc", 0.4429, 0.2955, 0.0862], ["O", 0.7391, 0.3486, 0.265], ["O", 0.7074, 0.8271, 0.3753], ["O", 0.1954, 0.1576, 0.7045], ["O", 0.5444, 0.062, 0.7286], ["Sc", 0.8507, 0.9613, 0.9763], ["O", 0.385, 0.5472, 0.7199], ["O", 0.1975, 0.7065, 0.6261], ["O", 0.7026, 0.3429, 0.5549], ["Sc", 0.9537, 0.4609, 0.9658], ["Sc", 0.7355, 0.1923, 0.173], ["O", 0.3479, 0.9658, 0.6275], ["O", 0.0632, 0.9849, 0.4715], ["Sc", 0.0618, 0.2916, 0.7544], ["O", 0.8519, 0.8028, 0.5946], ["Al", 0.6538, 0.4172, 0.9753], ["O", 0.2201, 0.193, 0.0725], ["O", 0.3029, 0.0027, 0.361], ["Al", 0.5053, 0.6189, 0.0931], ["O", 0.0464, 0.1641, 0.8911], ["O", 0.9648, 0.3131, 0.4348], ["Sc", 0.5983, 0.1837, 0.5837], ["O", 0.7793, 0.5006, 0.0196], ["O", 0.3026, 0.8873, 0.0888], ["O", 0.0197, 0.3472, 0.087], ["O", 0.8479, 0.862, 0.1421], ["O", 0.5517, 0.4583, 0.0875], ["O", 0.2571, 0.9995, 0.8665], ["Sc", 0.6675, 0.8862, 0.1915], ["O", 0.6587, 0.0597, 0.2786], ["O", 0.8667, 0.0242, 0.3556], ["O", 0.9901, 0.7638, 0.3993], ["O", 0.4175, 0.1316, 0.1826], ["O", 0.7306, 0.5923, 0.7072], ["Sc", 0.4201, 0.3932, 0.7995], ["Sc", 0.8024, 0.4094, 0.4273], ["Sc", 0.8253, 0.694, 0.4388], ["Sc", 0.8292, 0.6885, 0.0755], ["O", 0.171, 0.7264, 0.8756], ["O", 0.5111, 0.5778, 0.2647], ["Al", 0.1091, 0.0358, 0.8175], ["Sc", 0.3282, 0.0521, 0.028], ["O", 0.3168, 0.3582, 0.2083], ["Al", 0.7253, 0.988, 0.4242], ["O", 0.6465, 0.708, 0.1228], ["Al", 0.006, 0.7631, 0.8887], ["O", 0.7701, 0.0895, 0.5522], ["O", 0.0213, 0.9243, 0.9213], ["O", 0.2428, 0.2202, 0.4523], ["Al", 0.816, 0.1217, 0.7047], ["Sc", 0.1978, 0.3942, 0.0556], ["O", 0.3456, 0.699, 0.3845], ["Sc", 0.0353, 0.1682, 0.0743], ["O", 0.9778, 0.688, 0.7464], ["O", 0.6461, 0.2572, 0.0226], ["Sc", 0.6275, 0.1205, 0.8862], ["O", 0.4438, 0.1629, 0.9222], ["O", 0.4982, 0.8658, 0.2745], ["O", 0.3604, 0.6615, 0.1268], ["O", 0.3533, 0.3906, 0.9619], ["Sc", 0.5548, 0.6291, 0.7426], ["O", 0.1115, 0.9279, 0.6949], ["O", 0.1675, 0.5515, 0.1492], ["O", 0.8632, 0.607, 0.2407], ["Sc", 0.1262, 0.5782, 0.7492], ["Sc", 0.3368, 0.6139, 0.5488], ["Al", 0.0479, 0.4453, 0.4871], ["O", 0.8628, 0.116, 0.0814], ["O", 0.123, 0.4449, 0.8817], ["O", 0.0867, 0.0861, 0.2374], ["Sc", 0.7541, 0.4098, 0.7165], ["O", 0.7066, 0.2282, 0.753], ["O", 0.4993, 0.7116, 0.5708], ["O", 0.5771, 0.9948, 0.495], ["Sc", 0.5215, 0.8948, 0.6435]]}, "run_times": ["r²SCAN and HSE06 on the channel's crystal in our DFT code (4 atoms): 11 s on 16 vCPUs (Intel Xeon).", "melt and quench of the insulator on the channel with PET-MAD, 10 runs (292 atoms): 612 to 1,667 s each on 16 vCPUs (AMD EPYC, Intel Xeon).", "r²SCAN relaxation of the stack in our DFT code, 10 runs (382 atoms): 312 to 623 s each on 16 vCPUs (AMD EPYC, Intel Xeon).", "melt, quench and vibrations of the glass with PET-MAD, on its energy's gradient, 6 runs (110 atoms): 2,398 to 2,670 s each on 4 vCPUs (Intel Xeon).", "r²SCAN relaxation of the glass in our DFT code, 6 runs (110 atoms): 68 to 309 s each on 16 vCPUs (AMD EPYC, Intel Xeon).", "levels of the glass in our DFT code, once with HSE06 and twice with dielectric-dependent PBE0, 6 runs (110 atoms): 219 to 771 s each on 16 vCPUs (AMD EPYC, Intel Xeon)."]}